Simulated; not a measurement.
{"formula": "Sb2I2F11", "space_group": "C2", "property": "orbital make-up of the electronic states", "method": {"name": "r²SCAN+rVV10, with Löwdin's projections of the states", "program": "our DFT code", "known_error": "In our tests on 61 crystals, our DFT code and VASP agreed within 0.05 eV on a centre and 1 point on a share nine times in ten, but another choice of orbitals often changes a share by 10 to 60% of itself, and typically moves a centre by 0.1 eV, or by 0.3 for an early metal's d and 0.7 for a metal's p."}, "notes": ["Our DFT code projects the states on free atoms' orbitals, made orthogonal by Löwdin's method, and our own script averages over energy, so counts and shares are approximate.", "A shell's centre is the mean energy of the middle 80% of its filled states, over all its element's atoms, and its marks are the means around their 10% and 90% points. Its count includes its share of the bonds, so a formally empty shell has one too.", "What a shell has below the lowest energy that is counted, as in the 2s bands of N, O and F, is left out, so its count can be short.", "Energies are from the Fermi level, and states are counted down to −12 eV, or −17 for Sb 5s. A shell may have gaps between its marks, so its centre is a mean and needn't be a level. Weight in a distant band can pull a mark far out, and the centre too.", "Densities of states are of both spins, and are converged to about 5%, except beside narrow peaks and in dips. Those at the Fermi level are averaged over about 0.1 eV, so beside a steep edge they take in its tail.", "The rest of the states lies in shells that aren't named, such as most elements' outer s, or in no orbital, as between the atoms.", "These states are calculated without spin–orbit coupling, which would split I 5p and Sb 5p."], "caution": "The crystal's structure or ground state is in some doubt; see the notes after the results.", "values": {"filled_shells": {"Sb 5s": {"electrons_per_atom": 0.6, "centre_eV": -9.41, "lower_mark_eV": -10.1, "upper_mark_eV": -8.2}, "Sb 5p": {"electrons_per_atom": 0.8, "centre_eV": -6.07, "lower_mark_eV": -7.6, "upper_mark_eV": -4.3}, "I 5p": {"electrons_per_atom": 4.4, "centre_eV": -2.14, "lower_mark_eV": -4.8, "upper_mark_eV": -0.2}, "F 2p": {"electrons_per_atom": 5.6, "centre_eV": -4.09, "lower_mark_eV": -6.6, "upper_mark_eV": -2.9}}, "states_at_the_fermi_level_per_eV_per_atom": null, "mean_states_per_eV_per_atom_in_ranges_from_the_fermi_level": {"−1.5 to 0 eV": 0.13, "−0.3 to 0 eV": 0.22, "0 to 0.3 eV": 0.063, "0 to 1.5 eV": 0.044}, "shares_at_the_fermi_level_percent": {"I 5p": 96, "F 2p": 3, "the rest": 1}, "states_at_the_fermi_level_per_eV_per_atom_of_its_element": null}, "structure": {"cell": {"a": 13.114, "b": 8.446, "c": 4.913, "beta": 108.94}, "sites": [["Sb", "4c", 0.1514, 0, 0.9808], ["I", "4c", 0.0639, 0.492, 0.3411], ["F", "2a", 0, 0.0375, 0], ["F", "4c", 0.0945, 0.8181, 0.7692], ["F", "4c", 0.1082, 0.1258, 0.6507], ["F", "4c", 0.1833, 0.8779, 0.317], ["F", "4c", 0.19, 0.1818, 0.2078], ["F", "4c", 0.2059, 0.4803, 0.0308]], "relaxed_in": "r²SCAN+rVV10", "starting_structure": "a calculated one from the Materials Project"}, "ground_state": {"method": "r²SCAN+rVV10", "program": "our DFT code", "energy_above_hull_meV_per_atom": 6, "magnetic_order": "none"}, "notes_on_the_results": {"notes": ["No value is given for the states at the Fermi level, since the states vary too steeply with energy there for an average to describe them.", "Within 1.5 eV of the Fermi level the density of states, per eV and atom and averaged over about 0.1 eV, is highest (0.28) at −0.05 eV. It stays above half of that from −0.23 to +0.08 eV. Within 1.5 eV of the Fermi level it is lowest (0.000) at the upper end of that range.", "The remaining notes are on the crystal's structure and ground state.", "In our runs, under 1% of the halogen-rich crystals that began from a measured structure were metals without moments. So the real crystal may distort, split its valences or take moments, and have a gap, though HSE06 seldom opened one in such a metal's own structure."]}, "run_times": {"this_property": ["Our DFT code, r²SCAN+rVV10 single point with density of states (15 atoms, 200 k-points, 1,400-point k-mesh for the density of states): 90 s on 16 vCPUs (AMD EPYC)."]}}